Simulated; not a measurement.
{"formula": "Hf6Pd7Ga16", "space_group": "Fm-3m", "property": "vacancy", "of": {"defect": "Hf vacancy", "charge": 0}, "method": {"name": "r²SCAN supercell, relaxed in a fixed cell", "program": "dft", "known_error": "In 25 pure metals the vacancy's energy was 0.3 eV from the measured one on average and up to 1.1 eV off; no alloy or metallic compound was checked, and of magnetic compounds only two oxides, whose O vacancies were 0.3 and 0.9 eV too high."}, "notes": ["It is in a supercell of 58 atoms that repeats every 8.7 Å.", "In the compound the chemical potential of Hf is at most its element's, and wherever it is lower, the vacancy costs less by as much.", "The values leave out spin–orbit coupling."], "values": {"formation_energy_with_its_atom_put_in_its_element_eV": 1.62, "the_same_with_no_atom_moved_eV": 2.84, "element_as": "hcp Hf (space group P6_3/mmc)", "change_of_net_moment_muB": 0.0}, "structure": {"cell": {"a": 12.35}, "sites": [["Hf", "24e", 0.3145, 0, 0], ["Pd", "4a", 0, 0, 0], ["Pd", "24d", 0, 0.25, 0.25], ["Ga", "32f", 0.1217, 0.1217, 0.1217], ["Ga", "32f", 0.3394, 0.3394, 0.3394]], "relaxed_in": "r²SCAN", "starting_structure": "a calculated one from the Materials Project"}, "ground_state": {"method": "r²SCAN", "program": "dft", "energy_above_hull_meV_per_atom": 52, "magnetic_order": "none"}, "notes_on_the_results": {"notes": ["Relaxing moves the nearest atoms: 8 Ga by up to 0.68 Å inwards; 4 Pd by 0.01 Å inwards; 4 Hf by 0.25 Å outwards. The distances that shorten by 0.4 Å or more, to under 3.6 Å, are 4 Ga–Ga from 3.97 to 3.07 Å.", "A learned potential (PET-OMat) gave DFT its first guess. It also pushed the atoms around this vacancy to look for other minima, and the lowest that it reached in that way led DFT to a higher form. From the undistorted crystal, DFT reached the same energy. Also relaxed: the same site from a pushed guess, 0.50 eV higher (its largest move is Hf's 1.91 Å and its shortest new contact is Ga–Hf at 2.97 Å). That comparison is only on the relaxation's coarser k-points."]}, "run_times": {"this_property": ["The learned potential PET-OMat, relaxations of a supercell with a vacancy (57 atoms, 1 defect position): 39 s on 16 vCPUs (AMD EPYC).", "r²SCAN relaxation in a fixed cell, 4 runs (25 k-points): from 98 s (57 atoms, 6 steps) to 3.2 min (57 atoms, 7 steps) on 16 vCPUs (AMD EPYC), summing to 9.2 min.", "r²SCAN single point, 9 runs: from 35 s (29 atoms, 400 k-points) to 4.0 min (57 atoms, 200 k-points) on 16 vCPUs (AMD EPYC), summing to 18 min.", "r²SCAN single point (29 atoms, 50 k-points): 27 s on 4 vCPUs (AMD EPYC).", "Together these used 7.5 vCPU-hours.", "Its runs, timed or not, include those on the perfect crystal, but not any shared ones behind its element's energy."]}}